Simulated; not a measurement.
{"formula": "TiPd9Te2", "space_group": "P4/mmm", "property": "band gap", "method": {"name": "HSE06, without phonons or spin–orbit coupling", "program": "dft", "known_error": "In our tests HSE06 closed several narrow gaps, of up to 0.3 eV, and an optical one of 0.75 eV. A zero can also be false where the real crystal has a lower symmetry."}, "notes": ["The calculation keeps the crystal's symmetry, so it could miss a gap that needs orbitals or charges to order, or atoms to pair."], "structure": {"cell": {"a": 3.969, "c": 12.355}, "sites": [["Ti", "1a", 0, 0, 0], ["Pd", "1c", 0.5, 0.5, 0], ["Pd", "2e", 0, 0.5, 0.5], ["Pd", "2h", 0.5, 0.5, 0.3178], ["Pd", "4i", 0, 0.5, 0.15], ["Te", "2g", 0, 0, 0.3372]], "relaxed_in": "r²SCAN", "starting_structure": "a calculated one from the Alexandria database"}, "values": {"band_gap_eV": 0.0, "band_gap_with_spin_orbit_eV": null}, "ground_state": {"method": "r²SCAN", "program": "dft", "energy_above_hull_meV_per_atom": 84, "band_gap_eV": 0.0, "band_gap_with_spin_orbit_eV": 0.0, "magnetic_order": "none"}, "notes_on_the_results": {"notes": ["HSE06 with spin–orbit coupling wasn't run, since so plain a metal would have no gap with it either."]}, "run_times": {"this_property": ["HSE06 single point with band energies (12 atoms, 147 k-points, bands at 13 k-points): 38 s on 16 vCPUs (Intel Xeon).", "HSE06 single point (12 atoms, 147 k-points): 36 s on 16 vCPUs (Intel Xeon).", "Together these used 20 vCPU-minutes."]}}